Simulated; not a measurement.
{"formula": "SrSiF6", "space_group": "Fm-3m", "property": "Bader charges", "method": {"name": "r²SCAN, with Bader's analysis of the density", "program": "our DFT code", "known_error": "In our tests on over 100 crystals, our DFT code's and VASP's mean charges of an element differed by 0.01 e in the median, and by about 0.3 e at most, in perchlorates, where our DFT code's match a calculation with all the electrons."}, "notes": ["A Bader charge is not an oxidation state: in a salt it's usually smaller, and in an alloy it also counts how the atoms share the space.", "Our own script averages the atoms' charges, and gives any maximum of the density on a bond between two like atoms of a non-metal or metalloid to those atoms.", "The remaining notes are on the crystal's structure and ground state.", "The gap of a halide in r²SCAN is typically 25 to 35% too narrow, by our tests."], "structure": {"cell": {"a": 8.198}, "sites": [["Sr", "4a", 0, 0, 0], ["Si", "4b", 0.5, 0.5, 0.5], ["F", "24e", 0.2936, 0, 0]], "relaxed_in": "r²SCAN", "starting_structure": "a calculated one from the Open Quantum Materials Database"}, "values": {"mean_charges_e": {"Sr": 1.78, "Si": 3.43, "F": -0.87}, "mean_basin_volumes_Å3": {"Sr": 17.8, "Si": 2.3, "F": 16.1}}, "ground_state": {"method": "r²SCAN", "program": "our DFT code", "energy_above_hull_meV_per_atom": 42, "magnetic_order": "none"}, "notes_on_the_results": {"notes": ["The basins leave out 15% of the cell, where the density is under 0.001 electrons per bohr³.", "The remaining notes are on the crystal's structure and ground state.", "The crystal lies 42 meV per atom above another structure of this formula, one built by analogy with a form of BaSiF₆, in space group R-3m."]}, "run_times": {"this_property": ["Our DFT code, r²SCAN single point with Bader charges (8 atoms, 7×7×7 k-mesh): 7 s on 4 vCPUs (AMD EPYC)."]}}